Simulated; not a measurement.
{"series": "an adatom's exchange into the top layer, as the crystal changes (dopant: Bi; face: (001)-2×1; cover: none)", "what_changes": "the crystal", "about": "These values are gathered from the members' own records, and the series may have further members that aren't given here. A pair of members is compared in the methods that have both. The methods disagree on it if two put it in opposite orders, each by more than any stated margin, and it's otherwise too close to tell if one is within that margin. Signs are counted likewise. A percentage is null where the mean size is within the margin. Agreement between methods doesn't show that they're right.", "quantities": [{"quantity": "the barrier from the lowest earlier minimum on the surface to the saddle, in eV", "methods_and_checks": ["Plane-wave PAW DFT on slabs in the DFT code, with no zero-point terms. A learned potential proposed the structures, r²SCAN+rVV10 converged them, and any other method is a single point on those. This sort of step hasn't been checked against measurements. Where 17 of our saddles' energies from the gas were set against experiments, mostly for small molecules on silicon and metals, r²SCAN+rVV10 was off by 0.38 eV on average (70% of their mean size), and too low in 16. On the same structures the error was 0.30 eV (55%) in rev-vdW-DF2, 0.28 eV (51%) in RPBE. RPBE has no dispersion term, so can put a state that dispersion binds, as it does a large adsorbed molecule, far too high. The methods' agreement is therefore also counted without it."], "members": [{"member": "Ge", "r²SCAN+rVV10": 0.85, "HSE06-D3(BJ)": 0.73, "rev-vdW-DF2": 0.64, "RPBE": 0.72}, {"member": "Si", "note": "Its own record lists a doubt. ", "r²SCAN+rVV10": 1.34, "HSE06-D3(BJ)": 1.14, "rev-vdW-DF2": 1.08, "RPBE": 1.33}], "agreement": {"margin": 0.03, "all methods but RPBE": {"on_each_member's_sign": {"agree": 2, "disagree": 0}, "on_each_pair's_order": {"agree": 1, "disagree": 0}}, "all methods": {"on_each_member's_sign": {"agree": 2, "disagree": 0}, "on_each_pair's_order": {"agree": 1, "disagree": 0}}, "HSE06-D3(BJ) against r²SCAN+rVV10": {"on_each_member's_sign": {"agree": 2, "disagree": 0}, "on_each_pair's_order": {"agree": 1, "disagree": 0}, "mean_difference": -0.16, "mean_absolute_difference_as_percent_of_the_mean_size": 14.6, "mean_absolute_difference_in_changes_between_members_as_percent_of_their_mean_size": 16.3}, "rev-vdW-DF2 against r²SCAN+rVV10": {"on_each_member's_sign": {"agree": 2, "disagree": 0}, "on_each_pair's_order": {"agree": 1, "disagree": 0}, "mean_difference": -0.235, "mean_absolute_difference_as_percent_of_the_mean_size": 21.5, "mean_absolute_difference_in_changes_between_members_as_percent_of_their_mean_size": 10.2}, "RPBE against r²SCAN+rVV10": {"on_each_member's_sign": {"agree": 2, "disagree": 0}, "on_each_pair's_order": {"agree": 1, "disagree": 0}, "mean_difference": -0.07, "mean_absolute_difference_as_percent_of_the_mean_size": 6.4, "mean_absolute_difference_in_changes_between_members_as_percent_of_their_mean_size": 24.5}}}, {"quantity": "the largest rise on the whole way from the reactants to the products, any desorption included, in eV", "methods_and_checks": ["Plane-wave PAW DFT on slabs in the DFT code, with no zero-point terms. A learned potential proposed the structures, r²SCAN+rVV10 converged them, and any other method is a single point on those. This sort of step hasn't been checked against measurements. Where 17 of our saddles' energies from the gas were set against experiments, mostly for small molecules on silicon and metals, r²SCAN+rVV10 was off by 0.38 eV on average (70% of their mean size), and too low in 16. On the same structures the error was 0.30 eV (55%) in rev-vdW-DF2, 0.28 eV (51%) in RPBE. RPBE has no dispersion term, so can put a state that dispersion binds, as it does a large adsorbed molecule, far too high. The methods' agreement is therefore also counted without it."], "members": [{"member": "Ge", "r²SCAN+rVV10": 0.85, "HSE06-D3(BJ)": 0.73, "rev-vdW-DF2": 0.64, "RPBE": 0.72}, {"member": "Si", "note": "Its own record lists a doubt. ", "r²SCAN+rVV10": 1.34, "HSE06-D3(BJ)": 1.14, "rev-vdW-DF2": 1.08, "RPBE": 1.33}], "agreement": {"margin": 0.03, "all methods but RPBE": {"on_each_member's_sign": {"agree": 2, "disagree": 0}, "on_each_pair's_order": {"agree": 1, "disagree": 0}}, "all methods": {"on_each_member's_sign": {"agree": 2, "disagree": 0}, "on_each_pair's_order": {"agree": 1, "disagree": 0}}, "HSE06-D3(BJ) against r²SCAN+rVV10": {"on_each_member's_sign": {"agree": 2, "disagree": 0}, "on_each_pair's_order": {"agree": 1, "disagree": 0}, "mean_difference": -0.16, "mean_absolute_difference_as_percent_of_the_mean_size": 14.6, "mean_absolute_difference_in_changes_between_members_as_percent_of_their_mean_size": 16.3}, "rev-vdW-DF2 against r²SCAN+rVV10": {"on_each_member's_sign": {"agree": 2, "disagree": 0}, "on_each_pair's_order": {"agree": 1, "disagree": 0}, "mean_difference": -0.235, "mean_absolute_difference_as_percent_of_the_mean_size": 21.5, "mean_absolute_difference_in_changes_between_members_as_percent_of_their_mean_size": 10.2}, "RPBE against r²SCAN+rVV10": {"on_each_member's_sign": {"agree": 2, "disagree": 0}, "on_each_pair's_order": {"agree": 1, "disagree": 0}, "mean_difference": -0.07, "mean_absolute_difference_as_percent_of_the_mean_size": 6.4, "mean_absolute_difference_in_changes_between_members_as_percent_of_their_mean_size": 24.5}}}, {"quantity": "the reaction energy, in eV", "methods_and_checks": ["Plane-wave PAW DFT on slabs in the DFT code, with no zero-point terms. A learned potential proposed the structures, r²SCAN+rVV10 converged them, and any other method is a single point on those. This sort of step hasn't been checked against measurements. Where 17 of our saddles' energies from the gas were set against experiments, mostly for small molecules on silicon and metals, r²SCAN+rVV10 was off by 0.38 eV on average (70% of their mean size), and too low in 16. On the same structures the error was 0.30 eV (55%) in rev-vdW-DF2, 0.28 eV (51%) in RPBE. RPBE has no dispersion term, so can put a state that dispersion binds, as it does a large adsorbed molecule, far too high. The methods' agreement is therefore also counted without it."], "members": [{"member": "Ge", "r²SCAN+rVV10": -0.22, "HSE06-D3(BJ)": -0.22, "rev-vdW-DF2": -0.24, "RPBE": -0.24}, {"member": "Si", "note": "Its own record lists a doubt. ", "r²SCAN+rVV10": -0.12, "HSE06-D3(BJ)": -0.17, "rev-vdW-DF2": -0.13, "RPBE": 0.08}], "agreement": {"margin": 0.03, "all methods but RPBE": {"on_each_member's_sign": {"agree": 2, "disagree": 0}, "on_each_pair's_order": {"agree": 1, "disagree": 0}}, "all methods": {"on_each_member's_sign": {"agree": 1, "disagree": 1}, "on_each_pair's_order": {"agree": 1, "disagree": 0}}, "HSE06-D3(BJ) against r²SCAN+rVV10": {"on_each_member's_sign": {"agree": 2, "disagree": 0}, "on_each_pair's_order": {"agree": 1, "disagree": 0}, "mean_difference": -0.025, "mean_absolute_difference_as_percent_of_the_mean_size": 14.7, "mean_absolute_difference_in_changes_between_members_as_percent_of_their_mean_size": 50.0}, "rev-vdW-DF2 against r²SCAN+rVV10": {"on_each_member's_sign": {"agree": 2, "disagree": 0}, "on_each_pair's_order": {"agree": 1, "disagree": 0}, "mean_difference": -0.015, "mean_absolute_difference_as_percent_of_the_mean_size": 8.8, "mean_absolute_difference_in_changes_between_members_as_percent_of_their_mean_size": 10.0}, "RPBE against r²SCAN+rVV10": {"on_each_member's_sign": {"agree": 1, "disagree": 1}, "on_each_pair's_order": {"agree": 1, "disagree": 0}, "mean_difference": 0.09, "mean_absolute_difference_as_percent_of_the_mean_size": 64.7, "mean_absolute_difference_in_changes_between_members_as_percent_of_their_mean_size": 220.0}}}]}